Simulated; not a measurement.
{"step": "SiH4* → SiH3* + H*", "face": "Ti₅Si₃(0001)", "about": "Part of a network of reactions for the thermal atomic layer deposition of Ti5Si3 on itself. The slab was cut from the crystal at rev-vdW-DF2's lattice (a = 7.444, c = 5.105 Å), and is 7.7 Å thick, with its lowest 53% of atoms held and Si and Ti outermost. In rev-vdW-DF2 it had the lowest surface energy of 13 endings of 3 low-index faces that aren't polar, each in its smallest cell, at chemical potentials midway between those of the film's equilibria with its two neighbouring solids. It's a magnet in rev-vdW-DF2, with up to 0.3 μB on an atom, and the learned potentials that proposed its structures take no spin. In rev-vdW-DF2's tests of this slab with Cl, CO and an adatom, a finer k-mesh than the energies' moved an energy of adsorption by up to 0.005 eV (0.2%), and more held layers by 0.08 eV (3.8%), where the percentages are of those energies' mean size. The moments lie in the slab's held underside, and the calculated crystal has none. They vary by a few μB a cell with the method and the k-mesh, at little cost in energy. r²SCAN+rVV10 would make the clean slab a stronger magnet, and 10 meV an atom lower than without spin, but that state isn't used.", "method": "Plane-wave PAW DFT in our DFT code. rev-vdW-DF2 made the structures and vibrations, from starts that learned potentials proposed, and r²SCAN+rVV10, optB88-vdW and RPBE are single points on those structures. optB88-vdW is close kin to rev-vdW-DF2, so their agreement shows little, and RPBE has no dispersion, so it binds large fragments too weakly. A star marks what is adsorbed. Each fragment is alone in its cell on a clean face, where a film that grows is crowded and rough. Energies are electronic, with no zero-point energy unless they say so. The slab is Ti54Si36, with its lowest 48 atoms held, in a cell of 1.44 nm² by 25 Å, with a dipole correction. Its k-mesh is 2×2 shifted for structures and 3×3 shifted for energies, which are extrapolated from a Gaussian smearing of 0.2 eV. Each energy had a search for lower electronic states. rev-vdW-DF2's also tested for a magnet, and the other methods have spin only where it found one. Wavenumbers are with the slab held still, so by the reduced mass the stretch of a bond to one of its atoms is too low, by up to about half where that atom is much the lighter. Reactants and products are each at their lowest found, and apart, from runs that aren't among those timed here. For a metal complex that any cycle doses, a whole silane, H2, O2, O3 and N2O, that is only among the forms in which it lands from the gas. Free molecules and solids were relaxed in rev-vdW-DF2 too, in cells and meshes of their own, and each method has one cutoff for them and the slab. Atoms count as bonded within 1.22 times the sum of their covalent radii plus 0.1 Å, and hollows of different stacking aren't told apart.", "search": "The learned potential PET-MAD began 18 scans and 40 guesses with the bonds half made, and refined the lowest, which it also tried at 24 other places. Another learned potential climbed from 32 copies of the lowest tops. DFT tried 2 of the lowest paths, and a lower one may exist. Moves between sites and conformers are taken to be faster than the step. One calculator jumped between all these structures, which is the likely cause of any warning on its trajectory's energy.", "known_errors": ["Against 15 barriers of small molecules on Ru, Rh, Ir and NiAl, derived from measurements (three are those of functionals that match molecular beams, one of them RPBE), the mean absolute error was 0.41 eV (46% of the mean size) in rev-vdW-DF2, 0.50 (55%) in r²SCAN+rVV10, 0.35 (39%) in optB88-vdW and 0.16 (18%) in RPBE. On average rev-vdW-DF2 put the 7 from the gas 0.56 eV (77%) too low, the 5 splittings on the surface 0.29 eV (31%) too low and the 3 recombinations 0.28 eV (22%) too high. In rev-vdW-DF2, 29 differences between them of over 0.2 eV (0.87 on average) were 58% off, and 86% had the right sign. So rev-vdW-DF2 missed our pass mark (0.2 eV and 25%, with differences under 50% off and 85% right in sign). RPBE met it. Trends between faces are barely tested. No measured case had a halogen, a precursor or a large ligand, or was on Mo or a silicide.", "A random 162 steps were searched again on PET-MAD alone, about three times as hard and from another seed. In rev-vdW-DF2 its top was over 0.1 eV lower (about 14% of a typical barrier) in 24, and that much higher in 11. Only 10 of the lower ones were converged saddles that lead to the products, and those were at most 0.5 eV lower.", "As a test of the program alone, VASP made r²SCAN+rVV10 single points on the same structures for 1099 steps of smaller fragments without spin. Its barriers differed from our DFT code's by a mean 0.004 eV (0.6% of their mean size), and by at most 0.03."], "outcome": "The top is a saddle that was converged on DFT's forces, with a negative curvature along its mode. DFT relaxations from its two sides gave the structures before and after it. Those could stop at 0.05 eV/Å, so either may be a shelf and no true minimum.", "top_above_the_reactants_eV": {"rev-vdW-DF2": 0.42, "r²SCAN+rVV10": 0.48, "optB88-vdW": 0.43, "RPBE": 0.48, "range": "0.06 eV, 13% of their mean size (0.06 eV without RPBE)"}, "top_above_the_free_molecule_eV": {"rev-vdW-DF2": -1.98, "r²SCAN+rVV10": -2.09, "optB88-vdW": -1.84, "RPBE": -1.18, "range": "0.91 eV, 51% of their mean size (0.25 eV without RPBE)", "signs": "agree"}, "reaction_energy_eV": {"rev-vdW-DF2": -1.04, "r²SCAN+rVV10": -1.08, "optB88-vdW": -1.04, "RPBE": -0.99, "range": "0.09 eV, 9% of their mean size (0.04 eV without RPBE)", "signs": "agree"}, "rates": {"about": "By transition-state theory, at kT/h over the highest in free energy of the top and the two sides, with no tunnelling, diffusion or count of equivalent paths. Where two fragments meet, a constant is per site, and is to be multiplied by both coverages. The adsorbate's atoms vibrate harmonically on a rigid slab, with imaginary modes and those under 50 cm⁻¹ raised to that, which understates the entropy of what is loosely bound.", "°C": [200, 300, 400], "forward": {"rev-vdW-DF2_zero_point_change_to_the_top_eV": -0.05, "rev-vdW-DF2_prefactor_over_the_top_at_300_°C_per_s": "9.5e+12", "log10_rate_constant_per_s": {"rev-vdW-DF2": [9.0, 9.7, 10.3], "r²SCAN+rVV10": [8.3, 9.2, 9.8], "optB88-vdW": [8.9, 9.7, 10.2], "RPBE": [8.4, 9.2, 9.8], "range": [0.7, 0.5, 0.5], "range_without_RPBE": [0.7, 0.5, 0.5]}}, "backward": {"rev-vdW-DF2_zero_point_change_to_the_top_eV": -0.04, "rev-vdW-DF2_prefactor_over_the_top_at_300_°C_per_s": "1.0e+13", "log10_rate_constant_per_s": {"rev-vdW-DF2": [-2.2, 0.5, 2.4], "r²SCAN+rVV10": [-3.3, -0.4, 1.6], "optB88-vdW": [-2.3, 0.4, 2.4], "RPBE": [-2.2, 0.5, 2.4], "range": [1.1, 0.9, 0.8], "range_without_RPBE": [1.1, 0.9, 0.8]}}, "from_the_gas": {"about": "Of an ideal gas that is trapped at every collision, and then either leaves or takes this step, on 15 sites a nm².", "collisions_per_site_and_s_at_10_Pa": [14000.0, 13000.0, 12000.0], "log10_chance_per_collision": {"rev-vdW-DF2": [0.0, 0.0, 0.0], "r²SCAN+rVV10": [0.0, 0.0, 0.0], "optB88-vdW": [0.0, 0.0, 0.0], "RPBE": [0.0, 0.0, 0.0], "range": [0.0, 0.0, 0.0], "range_without_RPBE": [0.0, 0.0, 0.0]}}}, "in_rev-vdW-DF2": {"apart": {"SiH4*": "Si to 3 Ti; H to 1 Ti (×3)", "H*": "H to 3 Ti", "SiH3*": "Si to 3 Ti; H to 1 Ti (×2)"}, "along_the_path": {"before": {"eV_against_the_top_on_the_structures_mesh": -0.4, "parting_Si1–H2_Å": 1.65, "bonded": "Si to 3 Ti; H to 1 Ti (×3)"}, "top": {"eV_against_the_top_on_the_structures_mesh": 0.0, "parting_Si1–H2_Å": 2.81, "bonded": "Si to 3 Ti; H to 1 Si and 1 Ti; H to 1 Ti (×2)"}, "after": {"eV_against_the_top_on_the_structures_mesh": -0.18, "parting_Si1–H2_Å": 3.42, "bonded": "Si to 3 Ti; H to 1 Si and 2 Ti; H to 1 Ti (×2)"}}, "at_the_top": {"bonds_to_the_slab_Å": {"Si1–Ti(s)": [2.54, 2.58, 2.67], "H2–Si(s)": [1.64], "H2–Ti(s)": [1.92], "H4–Ti(s)": [1.99], "H5–Ti(s)": [1.99]}, "own_bonds_Å": {"Si1–H3": 1.5, "Si1–H4": 1.59, "Si1–H5": 1.59}, "bader_charge_e": -1.29, "bader_charges_e": {"Si1": 1.25, "H2": -0.6, "H3": -0.62, "H4": -0.66, "H5": -0.66}, "work_function_eV": {"clean": 4.54, "with_it": 4.57}, "d_band_centre_of_the_bonded_atoms_when_clean_eV": 0.95, "moment_of_the_cell_μB": {"clean": 2.07, "with_it": 2.39}, "largest_move_of_a_slab_atom_Å": 0.15, "wavenumbers_cm-1": "280i 173 232 268 393 538 604 632 1017 1118 1142 1340 1620 1658 2120", "structure_Å": "Si1 0.00 0.00 1.66; H2 1.26 2.42 0.97; H3 0.60 0.37 2.98; H4 -0.13 -1.57 1.83; H5 -1.42 0.71 1.80; Ti(s) 0.10 -1.80 -0.14; Ti(s) -1.55 0.97 -0.16; Ti(s) 1.65 0.96 -0.20; Si(s) 0.08 2.97 -0.03"}}, "doubts": ["Some of these results are doubtful; see the notes after them."], "notes_on_the_results": {"doubts": ["SiH4* has no spin in r²SCAN+rVV10, which would make the slab a stronger magnet. Its energy includes rev-vdW-DF2's change with spin less the clean slab's, of -0.02 eV.", "SiH4* had the program's warning on its electronic state: unconfirmed state.", "H* has no spin in r²SCAN+rVV10, which would make the slab a stronger magnet. Its energy includes rev-vdW-DF2's change with spin less the clean slab's, of -0.03 eV.", "H* had the program's warning on its electronic state: changed order, unconfirmed state.", "SiH3* has no spin in r²SCAN+rVV10, which would make the slab a stronger magnet. Its energy includes rev-vdW-DF2's change with spin less the clean slab's, of -0.02 eV.", "SiH3* had the program's warning on its electronic state: unconfirmed state.", "The top has no spin in r²SCAN+rVV10, which would make the slab a stronger magnet. Its energy includes rev-vdW-DF2's change with spin less the clean slab's, of -0.01 eV.", "The top had the program's warning on its electronic state: unconfirmed state.", "On PET-MAD the molecule broke as it landed in 10 of 32 tries, so it probably also has a faster way to split than this one."]}, "run_times": ["a search for a fragment's poses with the learned potential PET-MAD (95 atoms): 376 s on 16 vCPUs (AMD EPYC).", "a search for a step's saddles with the learned potential PET-MAD (95 atoms): 910 s on 16 vCPUs (Intel Xeon).", "rev-vdW-DF2 search for a saddle and its ends in our DFT code, with the learned potential PET-MAD choosing the steps (95 atoms): 3,669 s on 16 vCPUs (Intel Xeon).", "rev-vdW-DF2 relaxation of a slab in our DFT code (90 atoms): 360 s on 16 vCPUs (AMD EPYC).", "rev-vdW-DF2 single point on a slab in our DFT code, with a search for lower electronic states, 5 runs (90 to 95 atoms): 38 to 9,352 s each on 16 vCPUs (AMD EPYC, Intel Xeon).", "r²SCAN+rVV10 single point on a slab in our DFT code, with a search for lower electronic states, 2 runs (90 to 95 atoms): 257 to 334 s each on 16 vCPUs (AMD EPYC, Intel Xeon).", "optB88-vdW single point on a slab in our DFT code, with a search for lower electronic states, 2 runs (90 to 95 atoms): 889 to 1,974 s each on 16 vCPUs (AMD EPYC, Intel Xeon).", "RPBE single point on a slab in our DFT code, with a search for lower electronic states, 2 runs (90 to 95 atoms): 685 to 1,175 s each on 16 vCPUs (AMD EPYC).", "searches for saddles and their ends with a learned potential, and not DFT (95 atoms): 30 s on one shared H100.", "rev-vdW-DF2 force constants of an adsorbate by finite differences in our DFT code (95 atoms): 1,365 s on 16 vCPUs (AMD EPYC)."]}